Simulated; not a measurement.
{"formula": "La2PN4", "space_group": "Pnma", "property": "Bader charges", "method": {"name": "r²SCAN, with Bader's analysis of the density", "program": "our DFT code", "known_error": "In our tests on over 100 crystals, our DFT code's and VASP's mean charges of an element differed by 0.01 e in the median, and by about 0.3 e at most, in perchlorates, where our DFT code's match a calculation with all the electrons."}, "notes": ["Sites are numbered by element in the order of the structure's list, and are given only where an element's atoms differ by 0.05 e or more.", "A Bader charge is not an oxidation state: in a salt it's usually smaller, and in an alloy it also counts how the atoms share the space.", "Our own script averages the atoms' charges, and gives any maximum of the density on a bond between two like atoms of a non-metal or metalloid to those atoms.", "Electrons between the atoms, as in an electride, count as an atom's unless the density has a maximum there."], "caution": "The crystal's structure or ground state is in some doubt; see the notes after the results.", "values": {"mean_charges_e": {"La": 2.0, "P": 3.55, "N": -1.89}, "charges_of_unlike_sites_e": {"N1": -1.81, "N2": -1.93, "N3": -1.91}, "mean_basin_volumes_Å3": {"La": 18.5, "P": 3.4, "N": 14.6}}, "structure": {"cell": {"a": 7.135, "b": 5.648, "c": 9.781}, "sites": [["La", "4c", -0.0016, 0.25, 0.1959], ["La", "4c", 0.3426, 0.25, 0.9195], ["P", "4c", 0.2742, 0.25, 0.5799], ["N", "4c", 0.0029, 0.25, 0.9259], ["N", "4c", 0.1759, 0.25, 0.4276], ["N", "8d", 0.2018, 0.0132, 0.6577]], "relaxed_in": "r²SCAN", "starting_structure": "a calculated one from the Alexandria database"}, "ground_state": {"method": "r²SCAN", "program": "our DFT code", "energy_above_hull_meV_per_atom": 26, "magnetic_order": "ferromagnetic", "kind_of_order_is_decided_in_this_method": false}, "notes_on_the_results": {"notes": ["The remaining notes are on the crystal's structure and ground state.", "The magnetic order is undecided, since the lowest states are too close to rank with confidence. DFT often gives a metal weak moments that the real one lacks, so this one's may not be real.", "The ground state's Fermi level lies about 0.7 eV below a gap of about 2.4 eV, with 4 holes between them for every 28 atoms."]}, "run_times": {"this_property": ["Our DFT code, r²SCAN single point with Bader charges (28 atoms, 256 k-points, spin-polarised): 88 s on 16 vCPUs (AMD EPYC)."]}}